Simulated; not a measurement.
{"title": "Diffusion of Ta through Ti₅Si₃, by Ti vacancies", "series": ["Guests in Ti₅Si₃, on the Ti site", "Ta in silicides, on a metal's site"], "method": "Plane-wave PAW DFT in our DFT code, in a neutral periodic cell of the ideal crystal, of fixed size, at 0 K, with no zero-point energy or spin–orbit coupling. The learned potential PET-OMat-S 1.0 proposed starting structures, and gives none of the values. r²SCAN relaxed them with quicker settings: a 2×2×2 k-mesh, a smearing of 0.2 eV, coarser grids, larger cores for a host's late metals, and plane waves that fade out around 390 eV. r²SCAN's energies are single points at those structures, on a 5×5×5 mesh (interpolated from a coarser one) with that cutoff at 390 eV and a search for lower electronic and magnetic states, and are extrapolated from a smearing of 0.1 eV to none. PBEsol, RPBE and optB86b-vdW gave single points on the coarse mesh, with spin only where r²SCAN has moments and with those structures stretched to each one's own lattice, and take r²SCAN's correction for the mesh. Tantalum has 13 valence electrons.", "search": "The potential found 24 forms and tried 94 paths between them. r²SCAN then made 17 relaxations, screened the saddles that could matter by single points, and made 7 climbing-image elastic bands, from bent starts. No saddle's vibrations were calculated. The search allows one vacancy, within 5.7 Å of the guest, and at most one host atom on a wrong site, so it leaves out clusters of vacancies. This is diffusion through the perfect lattice, while in a real film grain boundaries are often much faster.", "definitions": "The migration barrier is the highest saddle of the lowest path found on which the guest can travel without end, over the defect's lowest form. The pair has to travel as a whole, so the vacancy must also get round the guest, or leave it and come back. A binding energy is positive where the two attract. The activation energies are the highest saddle over the lone guest on its site, with and without the cost of making the vacancy, and hold at low temperature while few guests are paired. But where a vacancy costs less than the binding energy, most guests on these sites are paired in equilibrium, so the one with equilibrium vacancies counts from the pair, and equals the migration barrier. Clusters aren't allowed for. A guest that prefers another sort of site has to pay that difference too. A removed host atom goes to a reservoir at either of two limits. Each is where the host meets that pure element (hexagonal close-packed Ti; diamond-cubic Si) or, if that comes first, where the other element's vacancies cost nothing. Each method has its own limits, which are named as in r²SCAN. These are outer bounds, which ignore antisites, the host's other compounds and any that the guest would form. A relaxation volume is by how much the defect would swell the crystal at a fixed shape (which the bulk modulus also assumes), and directions are on the conventional cell's three axes.", "known_errors": "Against measurements, the main method's activation energies with equilibrium vacancies, taken at a pure element's chemical potential or midway between the two and not at these records' narrower limits, were 51% off on average (2.25 eV, and at worst 101% too high, for Mo in MoSi₂) for 10 cases in TiC, ZrC, NbC, NiAl, MoSi₂, TiSi₂, CoSi₂ and TiN, and 9 were too high. That misses our mark for the values. The other functionals erred alike. The cell's size and the search's limits explain a part. The rest, which wasn't tested, is probably that real samples are off stoichiometry, and diffuse by clusters of defects or along boundaries. So diffusion in a real film may be many decades faster. The barrier wasn't checked apart from the other terms. In tests, a final mesh 1.6 times as dense moved 9 barriers by 0.01 eV on average (0.4% of their size, and 0.03 eV at most), and 21 vacancies' formation energies by 0.03 eV on average (1.4% of their size, and 0.13 eV at most). Cells of twice the size moved 14 barriers by 0.09 eV on average (3.0% of their size, and 0.39 eV at most), and 12 vacancies' formation energies by 0.07 eV on average (2.3% of their size, and 0.29 eV at most). VASP in our DFT code's place moved 7 barriers by 0.01 eV on average (0.3% of their size, and 0.02 eV at most), and 4 vacancies' formation energies by 0.01 eV on average (0.3% of their size, and 0.02 eV at most). The search can miss a lower path or form. Of 53 routes that a test searched again, twice as hard and with other potentials, 4 ended with a saddle or a resting form over 0.1 eV lower, and 2 with one that much higher, by up to 23% of the barrier. Binding energies are less sure in proportion. The denser mesh moved 7 of them by 0.03 eV on average (9% of their size, and 0.06 eV at most), and the larger cells moved 10 by 0.04 eV (10%, and 0.14 eV at most).", "host": {"name": "Ti₅Si₃", "structure": "Mn₅Si₃ type", "space_group": "P6_3/mcm (193)", "r²SCAN lattice constants, Å": [7.444, 7.444, 5.113], "r²SCAN bulk modulus, GPa": 148, "supercell": "144 sites, at least 12.89 Å from their images", "formation energy, eV per atom": {"r²SCAN": -0.81, "PBEsol": -0.84, "RPBE": -0.75, "optB86b-vdW": -0.78}, "r²SCAN chemical potentials, in eV from the pure elements'": {"Ti-rich": {"Ti": 0.0, "Si": -2.17}, "Si-rich": {"Ti": -1.3, "Si": 0.0}}}, "values": {"migration barrier, eV": {"r²SCAN": 3.22, "PBEsol": 3.11, "RPBE": 2.88, "optB86b-vdW": 3.05}, "vacancy's formation energy, eV": {"against pure Ti": {"r²SCAN": 2.87, "PBEsol": 3.0, "RPBE": 2.67, "optB86b-vdW": 2.82}, "Ti-rich": {"r²SCAN": 2.87, "PBEsol": 3.0, "RPBE": 2.67, "optB86b-vdW": 2.82}, "Si-rich": {"r²SCAN": 1.56, "PBEsol": 1.66, "RPBE": 1.47, "optB86b-vdW": 1.58}}, "activation energy with equilibrium vacancies, eV": {"Ti-rich": {"r²SCAN": 6.06, "PBEsol": 6.08, "RPBE": 5.52, "optB86b-vdW": 5.85}, "Si-rich": {"r²SCAN": 4.76, "PBEsol": 4.74, "RPBE": 4.32, "optB86b-vdW": 4.61}}, "binding energy of the lowest pair, eV": {"r²SCAN": 0.03, "PBEsol": 0.03, "RPBE": 0.03, "optB86b-vdW": 0.03}, "activation energy at a fixed concentration of vacancies, eV": {"r²SCAN": 3.19, "PBEsol": 3.08, "RPBE": 2.85, "optB86b-vdW": 3.02}, "the path's highest hop that moves the guest": {"in which": "the guest moves 2.31 Å", "its top over the lowest pair, eV": {"r²SCAN": 2.28, "PBEsol": 2.1, "RPBE": 2.07, "optB86b-vdW": 2.1}}, "directions": "That barrier is for travel along [0 0 1] or any equivalent. A vacancy that goes further than 5.7 Å from the guest wasn't tried, and might open more directions at that barrier.", "migration barrier in all three dimensions (an upper bound), eV": {"r²SCAN": 4.03, "PBEsol": 3.86, "RPBE": 3.63, "optB86b-vdW": 3.78}, "agreement": "r²SCAN, PBEsol, RPBE and optB86b-vdW put the migration barrier from 2.88 to 3.22 eV, a spread of 11% of r²SCAN's value."}, "rates": {"about": "Each is log₁₀ of a rate in s⁻¹, as ν exp(−E/kT) with that functional's energy. ν is 5.7 THz, the frequency in a sine-shaped well of the limiting hop's r²SCAN height, length and mass. That leaves out the entropy and the number of equivalent hops, which can add two or more decades, and an error of 0.1 eV is 0.75 decades at 400 °C.", "one pair's passages over the highest saddle": {"100 °C": {"r²SCAN": -30.8, "PBEsol": -29.3, "RPBE": -26.1, "optB86b-vdW": -28.4}, "400 °C": {"r²SCAN": -11.4, "PBEsol": -10.5, "RPBE": -8.8, "optB86b-vdW": -10.1}, "800 °C": {"r²SCAN": -2.4, "PBEsol": -1.9, "RPBE": -0.8, "optB86b-vdW": -1.6}}}, "the lowest form, in r²SCAN": {"form": "The guest is on a site of Ti, 0.04 Å from its centre. Empty site: Ti (3.1 Å from the guest).", "guest's nearest atoms' distances, Å": {"Si": [2.58, 2.59, 2.68, 2.75, 2.75], "Ti": [3.08, 3.13, 3.13, 3.13, 3.14, 3.15, 3.16, 3.17, 3.19]}, "guest's moment, μB": 0.0, "relaxation volume, Å³": -5.9, "atoms around the guest (x y z from it, Å)": "Si -2.39 -0.96 0.01; Si 2.04 1.58 0.05; Si 1.36 -2.31 0.06; Si 0.58 -0.95 2.51; Si 0.56 -0.94 -2.53; Ti 2.81 -0.56 -1.14; Ti -0.90 -2.70 1.28; Ti -0.90 -2.72 -1.27; Ti -1.84 -0.03 -2.54; Ti 0.97 1.59 -2.53; Ti -1.84 -0.04 2.56; Ti 0.95 1.59 2.56; Ti -2.76 1.57 0.01; Ti 0.04 3.19 0.01"}, "the highest saddle, in r²SCAN": {"on a hop in which": "an atom of Ti moves 3.11 Å", "that atom's nearest atoms' distances, Å": {"Si": [2.38, 2.42, 2.43], "Ti": [2.63, 2.69]}, "guest's nearest atoms' distances, Å": {"Si": [2.55, 2.58, 2.61, 2.67, 2.68, 2.69], "Ti": [2.67, 3.04, 3.08, 3.09, 3.13, 3.13, 3.19, 3.25]}, "guest's moment, μB": 0.03, "relaxation volume, Å³": 4.2, "atoms around the guest (x y z from it, Å)": "Si -0.76 2.31 -0.75; Si -1.43 -1.71 -1.30; Si 2.28 -0.39 -1.21; Ti 0.05 0.03 2.67; Si -2.22 -0.37 1.44; Si 0.82 2.17 1.33; Si 1.50 -1.75 1.38; Ti -2.81 0.61 -1.00; Ti 0.96 -2.69 -1.16; Ti 1.85 2.15 -1.21; Ti -0.89 -2.67 1.35; Ti -0.87 1.10 -2.80; Ti 2.83 0.55 1.36; Ti -1.86 2.17 1.55"}, "path": {"about": "Energies here are r²SCAN's with the quicker settings, over form A, which is the lowest with the final ones. These hops can be repeated without end, and each round advances the guest by 2.56 Å along [0 0 1] on average.", "forms": {"A": {"energy, eV": 0.0, "form": "The guest is on a site of Ti, 0.04 Å from its centre. Empty site: Ti (3.1 Å from the guest)."}, "B": {"energy, eV": 0.05, "form": "The guest is on a site of Ti, 0.02 Å from its centre. Empty site: Ti (4.3 Å from the guest)."}, "C": {"energy, eV": 0.91, "form": "The guest is on a site of Ti, 0.05 Å from its centre. Empty site: Ti (3.1 Å from the guest)."}, "D": {"energy, eV": 0.91, "form": "The guest is on a site of Ti, 0.02 Å from its centre. Empty site: Ti (4.8 Å from the guest)."}, "E": {"energy, eV": 0.1, "form": "The guest is on a site of Ti, 0.12 Å from its centre. Empty site: Ti (2.4 Å from the guest)."}}, "hops": [{"from": "B", "to": "C", "in which": "an atom of Ti moves 3.1 Å", "top, eV": 3.15}, {"from": "C", "to": "D", "in which": "an atom of Ti moves 3.21 Å", "top, eV": 3.0}, {"from": "D", "to": "E", "in which": "an atom of Ti moves 3.11 Å", "top, eV": 3.21}, {"from": "E", "to": "E", "in which": "the guest moves 2.31 Å", "top, eV": 2.3}, {"from": "E", "to": "D", "in which": "an atom of Ti moves 3.11 Å", "top, eV": 3.21}, {"from": "D", "to": "C", "in which": "an atom of Ti moves 3.21 Å", "top, eV": 3.0}, {"from": "C", "to": "B", "in which": "an atom of Ti moves 3.1 Å", "top, eV": 3.15}]}, "run_times": ["r²SCAN relaxation of the perfect supercell, in our DFT code (144 atoms): 132 s on 16 vCPUs (AMD EPYC).", "r²SCAN single points at the full cutoff, on the fine mesh with a search for lower electronic states, and on the coarse mesh, in our DFT code, 12 runs (143 to 144 atoms): 1,320 to 8,357 s each on 32 vCPUs (AMD EPYC, AMD EPYC 9755, Intel Xeon).", "single points in PBEsol, RPBE, optB86b-vdW, in our DFT code, 4 runs (143 to 144 atoms): 230 to 15,584 s each on 8 vCPUs (AMD EPYC).", "relaxations of a reference crystal or molecule in each functional, in our DFT code, 8 runs (1 to 16 atoms): 5 to 34 s each on 8 vCPUs (AMD EPYC).", "a search for forms and paths with the learned potential PET-OMat-S 1.0, which only proposes structures (143 atoms): 1,079 s on 8 vCPUs (AMD EPYC).", "a stretch of the search for the lowest path, which is many r²SCAN relaxations and elastic bands, in our DFT code, 8 runs (143 atoms): 947 to 8,351 s each on 16 vCPUs (AMD EPYC, Intel Xeon).", "a search for single sites' forms with the learned potential PET-OMat-S 1.0, which only proposes structures, 2 runs (143 to 144 atoms): 278 to 348 s each on 4 vCPUs (AMD EPYC).", "r²SCAN relaxations of one site, in our DFT code, 2 runs (143 to 144 atoms): 771 to 1,267 s each on 8 vCPUs (AMD EPYC, Intel Xeon)."]}